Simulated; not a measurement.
{"title": "GeH₃SiH₃(g) → GeH₂SiH₃* + H*, at the two atoms of one dimer (bare Ge and bare Ge) on Ge(001)-2×1", "sort": "dissociative adsorption", "process": "epitaxy on Ge from the vapour, or its doping, pretreatment or contamination", "equation": "GeH₃SiH₃(g) → GeH₂SiH₃* + H*", "surface": "Ge(001)-2×1: rows of dimers, eight to a cell. It is clean. The site is the two atoms of one dimer (Ge and Ge), which are bare. In the equation, * marks a group on the surface.", "molecules": ["germylsilane"], "series": [{"series": "dissociative adsorption, as the reaction changes (crystal: Ge; face: (001)-2×1; cover of the other sites: none; at the two atoms of one dimer (bare Ge and bare Ge))", "what_changes": "the reaction", "here": "GeH₃SiH₃(g) → GeH₂SiH₃* + H*"}, {"series": "dissociative adsorption, as the crystal changes (reaction: GeH₃SiH₃(g) → GeH₂SiH₃* + H*; face: (001)-2×1; cover of the other sites: none; site: the two atoms of one dimer)", "what_changes": "the crystal", "here": "Ge, at the two atoms of one dimer (bare Ge and bare Ge)"}, {"series": "dissociative adsorption, as the face changes (reaction: GeH₃SiH₃(g) → GeH₂SiH₃* + H*; crystal: Ge; cover of the other sites: none)", "what_changes": "the face", "here": "(001)-2×1, at the two atoms of one dimer (bare Ge and bare Ge)"}, {"series": "dissociative adsorption, as the cover of the other sites changes (reaction: GeH₃SiH₃(g) → GeH₂SiH₃* + H*; crystal: Ge; face: (001)-2×1; at the two atoms of one dimer (bare Ge and bare Ge))", "what_changes": "the cover of the other sites", "here": "none"}, {"series": "dissociative adsorption, as the site changes (reaction: GeH₃SiH₃(g) → GeH₂SiH₃* + H*; crystal: Ge; face: (001)-2×1; cover of the other sites: none)", "what_changes": "the site", "here": "at the two atoms of one dimer (bare Ge and bare Ge)"}], "method": {"slab": "The slab has 7 atomic layers, and was built at the bulk's r²SCAN+rVV10 lattice constants. Its lowest two layers are held, as is the underside's ending of H. The top's reconstruction and cover were chosen, and weren't tested against others. For this record DFT relaxed all but the 64 held atoms of the slab's 144 (Ge₁₁₂H₃₂), in a periodic cell of 16.00 by 16.00 Å at 90° (2.56 nm²) that is 27.5 Å high.", "dft": "Plane-wave PAW DFT in our DFT code, with a cutoff of 510 eV (around which the plane waves fade out), the single k-point (0.25, 0.25), Gaussian smearing of 0.02 eV and a dipole correction. Each gas is one molecule in a box, at the same cutoff. Structures were converged on r²SCAN+rVV10's own forces, to 0.03 eV/Å unless a doubt says otherwise, by our optimiser, in which a learned potential only chooses the next point. Each energy is then a single point with a search for lower electronic states, magnetic ones included. The values in HSE06-D3(BJ), rev-vdW-DF2 and RPBE are such single points on r²SCAN+rVV10's structures, and not those methods' own minima or saddles. RPBE has no dispersion term, so can put a state that dispersion binds, as it does a large adsorbed molecule, far too high.", "search": "Paths were searched with the potential PET-MAD (PET-MAD-S 1.6, learned from r²SCAN without spin), with D3(BJ) added. From 2 choices of reacting atoms it relaxed 220 poses with the bonds half made, tried to climb from 33 of them to saddles, and drove the bonds from 36 other starts, and found 12 paths, repeats included. Some of those tries were on this slab with its other bare atoms of group IV capped by H, since the potential can let them catch the fragments. A saddle from there was only a first guess on the bare slab. 6 of the lowest paths were then tried in DFT. The record gives one that runs downhill from the gas if there is one, and otherwise the lowest, preferring those without side reactions. Each saddle has a negative curvature in DFT, and was followed down on both sides. A lower path, or another reaction altogether, may exist. Any barrier between the gas and the path's start wasn't searched for in DFT.", "zero_point_terms": "They are harmonic, from the vibrations of 14 atoms at and around the reacting bonds, with all the others held. Each is for r²SCAN+rVV10's own states, and needn't suit a method whose value is between others.", "warnings": "The optimiser's points go through the program's interface for dynamics, which can warn of a trajectory's energy whenever the search jumps to an unrelated structure. A real change of electronic state at a given structure shows against its single point, and is then listed as a doubt."}, "known_errors": ["This sort of step missed our check against measurements. Against 3 measured activation energies of hydrides' and HCl's sticking on Si(001) and Ge(001), with zero-point terms added and the lowest of our mechanisms for each, r²SCAN+rVV10 was off by 0.33 eV on average (98% of their mean size), and too low in each. On the same structures the error was 0.26 eV (77%) in HSE06-D3(BJ), 0.21 eV (62%) in rev-vdW-DF2, 0.19 eV (57%) in RPBE. An apparent activation energy of sticking is only a rough measure of the saddle's energy from the gas.", "In 94 random steps of this kind, a second search with two to four times the tries found a path more than 0.1 eV lower, or one with no barrier, in 6, where barriers averaged 1.0 eV. Six slower ones hadn't ended, and neither search can find a mechanism that wasn't among its routes.", "On our structures, mostly of non-metals, VASP's single points repeated 133 of r²SCAN+rVV10's barriers to 0.008 eV on average (1% of their mean size), and 159 reaction energies to 0.012 eV (1%). A finer k-mesh moved such values by under 0.01 eV on average (under 1%), and by 0.17 eV at most.", "Energies are electronic ones, extrapolated to no smearing, with no zero-point, thermal or entropy terms and no spin–orbit coupling. They hold for this slab and coverage, and the slab's size wasn't varied for this case."], "reacting_bonds": {"site_and_mechanism": "GeH₂SiH₃ goes to a surface Ge atom and H to the other", "bonds_to_form": ["Ge145–Ge12", "H150–Ge11"], "bonds_to_break": ["Ge145–H150"]}, "outcome": "One saddle was found on the path.", "values": [{"quantity": "barrier", "definition": "The energy of the saddle less that of the adsorbed complex. The path itself starts 0.10 eV above the latter, and no barrier between those two was calculated.", "eV": {"r²SCAN+rVV10": 0.55, "HSE06-D3(BJ)": 0.65, "rev-vdW-DF2": 0.61, "RPBE": 0.49}, "agreement": "The slab's 3 methods with dispersion span 0.10 eV, or 18% of r²SCAN+rVV10's value.", "zero_point_term_to_add_eV": {"r²SCAN+rVV10": -0.04}}, {"quantity": "saddle's energy from the gas", "definition": "The energy of the saddle less that of the reactants apart. It's negative where the saddle lies below the gas's level.", "eV": {"r²SCAN+rVV10": -0.06, "HSE06-D3(BJ)": -0.13, "rev-vdW-DF2": 0.1, "RPBE": 0.68}, "agreement": "The slab's 3 methods with dispersion disagree on the sign, and span 0.23 eV. RPBE, without dispersion, has the opposite sign to r²SCAN+rVV10.", "zero_point_term_to_add_eV": {"r²SCAN+rVV10": -0.03}}, {"quantity": "reverse barrier", "definition": "The energy of the saddle less that of the path's end.", "eV": {"r²SCAN+rVV10": 1.87, "HSE06-D3(BJ)": 1.96, "rev-vdW-DF2": 1.65, "RPBE": 1.58}, "agreement": "The slab's 3 methods with dispersion span 0.31 eV, or 17% of r²SCAN+rVV10's value.", "zero_point_term_to_add_eV": {"r²SCAN+rVV10": -0.05}}, {"quantity": "largest rise", "definition": "Each method's own largest rise from one state to a later one, between the reactants and the products, among the states that it calculated. In r²SCAN+rVV10 it's from the adsorbed complex to the saddle.", "eV": {"r²SCAN+rVV10": 0.55, "HSE06-D3(BJ)": 0.65, "rev-vdW-DF2": 0.61, "RPBE": 0.68}, "agreement": "The slab's 3 methods with dispersion span 0.10 eV, or 18% of r²SCAN+rVV10's value.", "zero_point_term_to_add_eV": {"r²SCAN+rVV10": -0.04}}, {"quantity": "adsorption energy", "definition": "The energy of the adsorbed complex less that of the reactants apart. It's negative where the gas binds, before it reacts. Only places near the reacting sites were searched.", "eV": {"r²SCAN+rVV10": -0.61, "HSE06-D3(BJ)": -0.78, "rev-vdW-DF2": -0.51, "RPBE": 0.19}, "agreement": "The slab's 3 methods with dispersion agree on the sign, and span 0.27 eV, or 44% of r²SCAN+rVV10's value. RPBE, without dispersion, has the opposite sign to r²SCAN+rVV10.", "zero_point_term_to_add_eV": {"r²SCAN+rVV10": 0.01}}, {"quantity": "reaction energy", "definition": "The energy of the path's end less that of the reactants apart. It's negative where the step releases energy. The product is the minimum in which this path ends, and may not be the lowest.", "eV": {"r²SCAN+rVV10": -1.92, "HSE06-D3(BJ)": -2.09, "rev-vdW-DF2": -1.55, "RPBE": -0.9}, "agreement": "The slab's 3 methods with dispersion agree on the sign, and span 0.54 eV, or 28% of r²SCAN+rVV10's value. RPBE, without dispersion, has the same sign as r²SCAN+rVV10.", "zero_point_term_to_add_eV": {"r²SCAN+rVV10": 0.02}}], "rate_constants": {"about": "log₁₀ of rates in s⁻¹ over one saddle at one site, by harmonic transition-state theory. Each takes its method's energies, and r²SCAN+rVV10's quantum vibrations of the atoms that the zero-point terms cover, with those under 50 cm⁻¹ raised to that. The spread is that of the methods with dispersion. It isn't the whole error, since tunnelling, other paths, anharmonic motion and the other atoms' entropy are left out. None is given where a barrier is too low for the theory, or from a molecule that the method binds by under 3kT. They haven't been checked against measurements, and aren't rates of growth or etching.", "tables": [{"of": "From the gas over the saddle. It's for a free site and an ideal gas at 1 Torr, and holds while adsorbed molecules mostly desorb again. None is given where they would mostly fill the site.", "rates": [{"celsius": 300, "log10_per_second": {"r²SCAN+rVV10": 1.4, "HSE06-D3(BJ)": 2.1, "rev-vdW-DF2": 0.1, "RPBE": -5.1}, "spread_in_decades": 2.0}, {"celsius": 400, "log10_per_second": {"r²SCAN+rVV10": 1.4, "HSE06-D3(BJ)": 2.0, "rev-vdW-DF2": 0.2, "RPBE": -4.1}, "spread_in_decades": 1.8}, {"celsius": 500, "log10_per_second": {"r²SCAN+rVV10": 1.4, "HSE06-D3(BJ)": 1.9, "rev-vdW-DF2": 0.4, "RPBE": -3.4}, "spread_in_decades": 1.5}]}, {"of": "From the adsorbed complex over the saddle. The molecule can desorb instead, so this doesn't rank gases by how readily they react.", "rates": [{"celsius": 300, "log10_per_second": {"r²SCAN+rVV10": 7.7, "HSE06-D3(BJ)": 6.8, "rev-vdW-DF2": 7.2, "RPBE": null}, "spread_in_decades": 0.9}, {"celsius": 400, "log10_per_second": {"r²SCAN+rVV10": 8.4, "HSE06-D3(BJ)": 7.6, "rev-vdW-DF2": 7.9, "RPBE": null}, "spread_in_decades": 0.8}, {"celsius": 500, "log10_per_second": {"r²SCAN+rVV10": 8.9, "HSE06-D3(BJ)": 8.2, "rev-vdW-DF2": 8.5, "RPBE": null}, "spread_in_decades": 0.7}]}, {"of": "Backwards from the path's end over the saddle.", "rates": [{"celsius": 300, "log10_per_second": {"r²SCAN+rVV10": -3.2, "HSE06-D3(BJ)": -4.0, "rev-vdW-DF2": -1.2, "RPBE": -0.6}, "spread_in_decades": 2.8}, {"celsius": 400, "log10_per_second": {"r²SCAN+rVV10": -0.8, "HSE06-D3(BJ)": -1.5, "rev-vdW-DF2": 0.9, "RPBE": 1.4}, "spread_in_decades": 2.4}, {"celsius": 500, "log10_per_second": {"r²SCAN+rVV10": 1.0, "HSE06-D3(BJ)": 0.4, "rev-vdW-DF2": 2.5, "RPBE": 2.9}, "spread_in_decades": 2.1}]}]}, "states": {"about": "All of these are r²SCAN+rVV10's, unless a key names another method. An atom's number is its place in the cell, and a bonded neighbour is any atom within about 1.3 times the sum of the covalent radii, which at a saddle can be a mere contact. Energies count from the surface before the step, with any arriving gas far away. An imaginary wavenumber is from DFT's curvature along a direction that the optimiser's model gave, so its size is a lower limit. Stiff vibrations are the harmonic ones above 1300 cm⁻¹, of the atoms around the reacting bonds alone. Bader's charges are left out where their basins were doubtful, and on a slab with covalent bonds between like atoms, where their signs can mislead. Löwdin's are on another scale, and are too positive by the electrons that their orbitals miss, as their mean shows. A slab's gap and edges are those of the whole thin slab at its k-points, surface states and underside included, so they aren't the material's own. Those points omit Γ, so they can overstate even the slab's gap, and serve only to compare states. Where a molecule has no bound empty level, its LUMO is a state of its box. The dipole is the whole cell's, and is positive where its positive end is on top.", "in_order": [{"state": "the surface before the step", "is": "a minimum", "bonded_neighbours_Å": {"Ge11": "Ge27 2.44, Ge23 2.44, Ge12 2.53", "Ge12": "Ge24 2.53, Ge28 2.53, Ge11 2.53"}, "loewdin_charges_e": {"Ge11": 0.2, "Ge12": -0.09, "mean of all atoms": 0.03}, "gap_eV": {"r²SCAN+rVV10": 0.72, "HSE06-D3(BJ)": 1.07}, "band_edges_from_the_vacuum_eV": {"r²SCAN+rVV10": {"highest_filled": -5.14, "lowest_empty": -4.41}, "HSE06-D3(BJ)": {"highest_filled": -5.23, "lowest_empty": -4.15}}, "dipole_e_Å": -0.1}, {"state": "the arriving gas", "is": "a molecule of GeSiH₆", "lengths_Å": {"Ge145–H150": 1.52}, "stiff_vibrations_per_cm": [2136, 2145, 2146, 2218, 2227, 2227], "bonded_neighbours_Å": {"Ge145": "H150 1.52, H151 1.52, H152 1.52, Si146 2.36", "H150": "Ge145 1.52"}, "loewdin_charges_e": {"Ge145": 0.24, "H150": -0.03, "mean of all atoms": 0.05}, "homo_lumo_gap_eV": {"r²SCAN+rVV10": 7.11, "HSE06-D3(BJ)": 7.27}}, {"state": "the adsorbed complex", "is": "a minimum off the path, the lowest that was found with the gas whole, which may lie at another site", "energy_eV": -0.61, "lengths_Å": {"Ge145–H150": 1.53, "H152–Ge11": 1.9, "Ge145–Ge11": 3.27}, "stiff_vibrations_per_cm": [1737, 2129, 2154, 2216, 2230, 2235], "bonded_neighbours_Å": {"Ge11": "H152 1.90, Ge23 2.46, Ge27 2.46, Ge12 2.57", "Ge145": "H151 1.52, H150 1.53, H152 1.60, Si146 2.37", "H150": "Ge145 1.53", "H152": "Ge145 1.60, Ge11 1.90"}, "loewdin_charges_e": {"Ge11": 0.17, "Ge145": 0.33, "H150": -0.01, "H152": -0.05, "mean of all atoms": 0.03}, "gap_eV": {"r²SCAN+rVV10": 0.74, "HSE06-D3(BJ)": 1.09}, "dipole_e_Å": 0.21, "other_bonds_since_the_reactants": "Ge11–H152 formed"}, {"state": "the path's start", "is": "a minimum", "energy_eV": -0.51, "lengths_Å": {"Ge145–Ge12": 3.74, "H150–Ge11": 1.91, "Ge145–H150": 1.6}}, {"state": "the saddle", "is": "a saddle", "energy_eV": -0.06, "lengths_Å": {"Ge145–Ge12": 2.93, "H150–Ge11": 1.66, "Ge145–H150": 1.87}, "angles_deg": {"H150–Ge145–Ge12": 72, "Ge145–H150–Ge11": 129}, "imaginary_wavenumber_per_cm": 245, "stiff_vibrations_per_cm": [1538, 2044, 2138, 2144, 2192, 2233], "bonded_neighbours_Å": {"Ge11": "H150 1.66, Ge23 2.46, Ge27 2.46, Ge12 2.52", "Ge12": "Ge24 2.48, Ge28 2.49, Ge11 2.52, Ge145 2.93", "Ge145": "H152 1.52, H151 1.54, H150 1.87, Si146 2.37, Ge12 2.93", "H150": "Ge11 1.66, Ge145 1.87"}, "loewdin_charges_e": {"Ge11": 0.12, "Ge12": -0.13, "Ge145": 0.31, "H150": -0.05, "mean of all atoms": 0.03}, "gap_eV": {"r²SCAN+rVV10": 0.78, "HSE06-D3(BJ)": 1.12}, "dipole_e_Å": 0.15}, {"state": "the path's end", "is": "a minimum", "energy_eV": -1.92, "lengths_Å": {"Ge145–Ge12": 2.42, "H150–Ge11": 1.54, "Ge145–H150": 3.99}, "stiff_vibrations_per_cm": [2039, 2064, 2093, 2109, 2205, 2219], "bonded_neighbours_Å": {"Ge11": "H150 1.54, Ge27 2.46, Ge23 2.46, Ge12 2.51", "Ge12": "Ge145 2.42, Ge28 2.46, Ge24 2.46, Ge11 2.51", "Ge145": "H152 1.53, H151 1.53, Si146 2.37, Ge12 2.42", "H150": "Ge11 1.54"}, "loewdin_charges_e": {"Ge11": 0.09, "Ge12": 0.03, "Ge145": 0.15, "H150": -0.02, "mean of all atoms": 0.03}, "gap_eV": {"r²SCAN+rVV10": 0.78, "HSE06-D3(BJ)": 1.13}, "dipole_e_Å": 0.02}]}, "structures": {"about": "Positions in Å of the reacting groups and the atoms that hold them, with the vacuum along +z. The slab is periodic in its plane, so two bonded atoms may be printed a cell apart. The minima and saddles are r²SCAN+rVV10's.", "the path's start": "Ge11 8.93 7.98 15.00; Ge12 11.39 8.02 15.73; Ge23 8.10 5.86 14.08; Ge24 11.91 6.14 14.12; Ge27 8.10 10.13 14.13; Ge28 11.90 9.88 14.12; Ge145 8.57 7.95 18.18; Si146 10.11 6.23 18.76; H147 11.13 6.83 19.65; H148 9.36 5.18 19.50; H149 10.75 5.65 17.56; H150 8.06 7.73 16.69; H151 7.26 7.93 18.97; H152 9.15 9.35 18.18", "the saddle": "Ge11 8.80 7.99 15.09; Ge12 11.29 7.98 15.53; Ge23 8.09 5.86 14.08; Ge24 11.90 6.08 14.06; Ge27 8.09 10.14 14.12; Ge28 11.92 9.92 14.11; Ge145 9.88 7.68 18.08; Si146 11.60 6.09 18.43; H147 12.87 6.86 18.45; H148 11.41 5.32 19.69; H149 11.62 5.12 17.30; H150 8.59 7.89 16.73; H151 8.58 7.30 18.83; H152 10.23 9.12 18.45", "the path's end": "Ge11 8.68 8.00 15.29; Ge12 11.19 8.01 15.34; Ge23 8.12 5.91 14.13; Ge24 11.90 6.03 14.06; Ge27 8.11 10.09 14.13; Ge28 11.90 9.98 14.05; Ge145 12.15 8.07 17.56; Si146 14.40 7.33 17.61; H147 15.28 8.22 16.77; H148 14.95 7.32 18.99; H149 14.46 5.96 17.04; H150 8.24 8.01 16.77; H151 11.34 7.14 18.47; H152 12.01 9.49 18.12"}, "run_times": ["relaxations with the learned potential PET-MAD and D3(BJ) (144 atoms): 27 s on 8 vCPUs (AMD EPYC).", "r²SCAN+rVV10 relaxation in our DFT code, with the learned potential PET-MAD choosing the steps, 5 runs (144 to 152 atoms): 70 to 439 s each on 16 vCPUs (AMD EPYC, Intel Xeon).", "r²SCAN+rVV10 single point in our DFT code, with a search for lower electronic states, 8 runs (144 to 152 atoms): 153 to 976 s each on 16 vCPUs (AMD EPYC, Intel Xeon).", "search for the step's paths with the learned potential PET-MAD and D3(BJ), 2 runs (152 to 166 atoms): 4,059 to 6,338 s each on 16 vCPUs (AMD EPYC).", "r²SCAN+rVV10 relaxation of a molecule in our DFT code, with the learned potential PET-MAD choosing the steps (8 atoms): 19 s on 8 vCPUs (AMD EPYC).", "r²SCAN+rVV10 single point of a molecule in our DFT code, with a search for lower electronic states (8 atoms): 21 s on 8 vCPUs (AMD EPYC).", "r²SCAN+rVV10 search for saddles and their ends in our DFT code, with the learned potential PET-MAD choosing the steps (152 atoms): 3,748 s on 16 vCPUs (AMD EPYC).", "rev-vdW-DF2 single point of a molecule in our DFT code, with a search for lower electronic states (8 atoms): 23 s on 8 vCPUs (Intel Xeon).", "RPBE single point of a molecule in our DFT code, with a search for lower electronic states (8 atoms): 13 s on 8 vCPUs (Intel Xeon).", "HSE06-D3(BJ) single point of a molecule in our DFT code, with a search for lower electronic states (8 atoms): 26 s on 8 vCPUs (Intel Xeon).", "rev-vdW-DF2 single point in our DFT code, with a search for lower electronic states (144 atoms): 159 s on 16 vCPUs (AMD EPYC).", "RPBE single point in our DFT code, with a search for lower electronic states (144 atoms): 130 s on 16 vCPUs (AMD EPYC).", "HSE06-D3(BJ) single point in our DFT code, with a search for lower electronic states (144 atoms): 44 s on one H200.", "rev-vdW-DF2 single points on 3 structures in our DFT code, with a search for lower electronic states (152 atoms): 727 s on 16 vCPUs (AMD EPYC).", "RPBE single points on 3 structures in our DFT code, with a search for lower electronic states (152 atoms): 1,056 s on 16 vCPUs (Intel Xeon).", "HSE06-D3(BJ) single points on 3 structures in our DFT code, with a search for lower electronic states (152 atoms): 122 s on one H100.", "r²SCAN+rVV10 force constants by finite differences in our DFT code, 4 runs (144 to 152 atoms): 1,263 to 4,266 s each on 16 vCPUs (AMD EPYC, Intel Xeon).", "r²SCAN+rVV10 force constants by finite differences in our DFT code (8 atoms): 204 s on 8 vCPUs (Intel Xeon)."]}